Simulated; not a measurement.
{"formula": "Cs3SrCd2F9", "space_group": "P-3m1", "property": "refractive index and optical absorption", "method": {"name": "r²SCAN by independent particles, moved to HSE06's gap, without excitons, local fields, phonons or spin–orbit coupling", "program": "dft", "known_error": "In our tests on 54 crystals with direct gaps over 1.2 eV, it missed the refractive index measured below the gap by 3% on average, while Abbe numbers were about a quarter too high, and absorption near the edge was often only half the measured."}, "notes": ["The onsets rest on HSE06's gap, which is too narrow in such halides, and leave out excitons, which lower a real edge and so take back part of that error. In our tests on five, that gap lay from 1.5 eV under the measured edge of absorption to 0.3 above it.", "The remaining notes are on the crystal's structure and ground state.", "The gap of a halide in r²SCAN is typically 25 to 35% too narrow, by our tests."], "structure": {"cell": {"a": 6.453, "c": 7.926}, "sites": [["Cs", "1a", 0, 0, 0], ["Cs", "2d", "1/3", "2/3", 0.3266], ["Sr", "1b", 0, 0, 0.5], ["Cd", "2d", "1/3", "2/3", 0.8406], ["F", "3e", 0.5, 0, 0], ["F", "6i", 0.1724, 0.8276, 0.6762]], "relaxed_in": "r²SCAN", "starting_structure": "a calculated one from the Alexandria database"}, "values": {"refractive_index_at_long_wavelengths": 1.53, "electronic_permittivity": 2.35, "refractive_index_at_589_nm": 1.54, "birefringence_at_long_wavelengths": 0.0, "birefringence_at_589_nm": 0.0, "abbe_number": 78, "onset_of_direct_absorption_at_1_per_μm_eV": 7.06, "onset_above_band_gap_eV": 0.63, "onset_of_direct_absorption_at_10_per_μm_eV": 7.75, "direct_absorption_at_589_nm_per_μm": 0, "efficiency_of_an_ideal_solar_cell_0.5_μm_thick_by_direct_absorption_percent": 0.0}, "ground_state": {"method": "r²SCAN", "program": "dft", "energy_above_hull_meV_per_atom": 11, "magnetic_order": "none"}, "notes_on_the_results": {"notes": ["Every transition is moved up by 1.28 eV, which makes the least direct gap 6.43 eV, as in HSE06. That is also its band gap.", "The transition across r²SCAN's least direct gap, at Γ, is weak: its Kane energy 2|p|²/m is 0.16 eV, as a mean over polarisations (0.24 across c and 0.00 along c). That is summed over the 2 transitions within about 0.03 eV of the lowest. The first transition at that point whose mean Kane energy is 1 eV or more lies 1.00 eV higher.", "Direct absorption that is under 1 per μm, but can still matter in a thick piece, begins at the least direct gap of 6.43 eV.", "Some polarisation reaches 1 per μm at 6.96 eV, and at 7.42 eV all of them do, a spread of 0.47 eV. By axis, it is first reached at 6.96 eV across c and 7.42 eV along c.", "Up to 13 eV, the mean ε₂, smoothed by 0.1 eV, has peaks of 1.1 at 9.0 eV, 1.3 at 9.6 eV and 2.3 at 11.5 eV."]}, "run_times": {"this_property": ["HSE06 single point with band energies (15 atoms, 18 k-points, bands at 3 k-points): 8 s on 16 vCPUs (AMD EPYC).", "r²SCAN single point with independent-particle optics (15 atoms, 72 k-points, 131 bands, k·p interpolation between the k-points): 28 s on 4 vCPUs (AMD EPYC).", "r²SCAN single point with independent-particle optics (15 atoms, 72 k-points, 1 k-point for the optics, 39 empty bands): 11 s on 4 vCPUs (AMD EPYC).", "Together these used 4.7 vCPU-minutes."]}}